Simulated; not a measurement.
{"formula": "Ca2InN", "space_group": "Cmcm", "property": "pair of antisites", "of": {"defect": "Ca and In on each other's sites", "charge": 0}, "method": {"name": "r²SCAN supercell, relaxed in a fixed cell", "program": "dft", "known_error": "It wasn't checked against measurement; in our tests larger cells changed it by up to 0.52 eV, and may change it by more where the two atoms aren't neighbours or leave their sites."}, "notes": ["Two nearby atoms of unlike elements, from among Ca and In, were exchanged in a supercell of 48 atoms that repeats every 9.9 Å, and all atoms were relaxed in the fixed cell.", "An element's sites are numbered in the order in which the structure lists them."], "values": {"energy_to_exchange_two_nearby_atoms_eV": 1.63}, "structure": {"cell": {"a": 3.484, "b": 20.298, "c": 4.972}, "sites": [["Ca", "4c", 0, 0.1217, 0.25], ["Ca", "4c", 0, 0.281, 0.25], ["In", "4c", 0, 0.4617, 0.25], ["N", "4c", 0, 0.6995, 0.25]], "relaxed_in": "r²SCAN", "starting_structure": "a measured one from the Crystallography Open Database"}, "ground_state": {"method": "r²SCAN", "program": "dft", "energy_above_hull_meV_per_atom": 0, "magnetic_order": "none"}, "notes_on_the_results": {"notes": ["The cheapest pair is Ca2–In (3.67 Å), whose exchange takes 1.63 eV.", "The mean distance to the atoms that were nearest to each site goes from 2.46 to 2.26 Å with In on Ca2's site (4 N) and from 2.93 to 3.13 Å with Ca on In's site (2 In).", "A learned potential (PET-OMat) gave DFT its first guesses, and found no other low minimum by pushing the atoms around this pair, leaving aside any in which it goes back. Also relaxed: Ca1–In (3.48 Å), 0.34 eV higher; Ca1–In (3.68 Å), 0.37 eV higher. That comparison is only on the relaxation's coarser k-points."]}, "run_times": {"this_property": ["The learned potential PET-OMat, relaxations of a supercell with an antisite pair (48 atoms, 3 defect positions): 33 s on 16 vCPUs (AMD EPYC).", "r²SCAN relaxation in a fixed cell, 4 runs (48 atoms, 16 k-points): from 29 s (4 steps) to 71 s (9 steps) on 16 vCPUs (AMD EPYC), summing to 3.2 min.", "r²SCAN single point (8 atoms, 768 k-points): 4 s on one H100 GPU.", "r²SCAN single point (8 atoms, 96 k-points): 11 s on 4 vCPUs (Intel Xeon 6975P-C).", "r²SCAN single point (48 atoms, 128 k-points): 82 s on 16 vCPUs (AMD EPYC).", "Together these used 83 vCPU-minutes and 4 s of an H100.", "Its runs, timed or not, include those on the perfect crystal."]}}